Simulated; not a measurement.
{"formula": "V5W11", "space_group": "P4/mmm", "property": "optical response and colour of a metal", "method": {"name": "r²SCAN", "program": "dft", "known_error": "In our tests on 21 metals, its reflectance near 633 nm missed the measured one by 4 percentage points in the median, but by 19 to 28 in copper, TiN and AuAl₂, and in an earlier test by 38 in VN."}, "notes": ["The spectrum is that of independent particles, without local fields or spin–orbit coupling. The free electrons' damping isn't calculated, but taken as 0.1 eV. The transitions between bands are smeared by 0.1 eV, and their lifetimes, which would smooth peaks and dips, are left out.", "A reflectance is a flat surface's at normal incidence, and the colour is that of its mirror reflection in daylight. They and ε are means over polarisations. The film is free-standing and has that mean ε, and the sunlight is AM1.5G. The sphere is far smaller than the wavelength, and a value for a range is a mean over photon energy.", "The lowest plasmon is taken as the first energy at which ε₁ rises through zero with an ε₂ under 2, or under 5 if that zero is sharp. The strongest peak of energy loss can lie far higher. Over 8 eV ε₁ often grazes zero, so the plasmon can be many eV wide, and another zero could have counted. Its energy hasn't been tested against measurement."], "values": {"unscreened_plasma_energy_of_free_electrons_eV": 6.65, "polarisation_of_plasmon_and_onset": "none, as they are those of the mean ε", "lowest_plasmon_eV": 15.76, "interband_onset_eV": null, "reflectance_percent": {"450 nm": 54, "550 nm": 54, "633 nm": 58, "650 nm": 58}, "permittivity_at_633_nm": {"ε1": -1.2, "ε2": 25}, "interband_ε2": {"0.5 eV": 43, "0.75 eV": 32, "1 eV": 32, "1.25 eV": 34, "1.5 eV": 30, "2 eV": 24, "3 eV": 21, "5 eV": 23}, "plasmonic_quality_−ε1/ε2_at_633_nm": 0.05, "colour_CIELAB": {"L*": 79, "a*": 2, "b*": 1, "C*": 2}, "sunlight_absorbed_by_an_opaque_piece_percent": 37, "daylight_through_a_10_nm_film_percent": 19, "width_of_hyperbolic_range_eV": 0.0, "absorption_of_a_small_sphere_in_water_um2_per_um3": {"400 to 700 nm": 11, "700 to 1350 nm": 4.3}, "mean_interband_ε2_from_800_to_2500_nm": 33}, "structure": {"cell": {"a": 6.215, "c": 6.222}, "sites": [["V", "1a", 0, 0, 0], ["V", "2e", 0, 0.5, 0.5], ["V", "2f", 0, 0.5, 0], ["W", "1b", 0, 0, 0.5], ["W", "1c", 0.5, 0.5, 0], ["W", "1d", 0.5, 0.5, 0.5], ["W", "8r", 0.2486, 0.2486, 0.2484]], "relaxed_in": "r²SCAN", "starting_structure": "a calculated one from the Open Quantum Materials Database"}, "ground_state": {"method": "r²SCAN", "program": "dft", "energy_above_hull_meV_per_atom": 9, "magnetic_order": "none"}, "notes_on_the_results": {"notes": ["The free electrons' plasma energy is 6.65 eV (6.6 across c and 6.7 along c). The mean ε₁ first rises through zero at 2.14 eV, but with an ε₂ of 23 that is too damped to count as a plasmon. The lowest zero that is sharp, or has little loss, is the plasmon at 15.76 eV.", "Up to 8 eV, the mean ε₂ of the transitions between bands has a local peak of 26 at 4.8 eV. It is already over 1 at 0.3 eV, the lowest energy that is looked at, so no onset is given. A clear window, in which it stays under 1 just above the plasmon, is looked for only where the plasmon lies under 5 eV.", "The absorption of a small sphere of it in water has no strong, clear peak between 0.5 and 5 eV, but rises to 22 μm² per μm³ by 5 eV. The sphere's plasmon needs ε₁ near −3.5 and a small ε₂."]}, "run_times": {"this_property": ["r²SCAN single point with independent-particle optics (16 atoms, 250 k-points, 266 bands, k·p interpolation between the k-points): 4.3 min on 4 vCPUs (AMD EPYC)."]}}